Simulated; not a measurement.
{"formula": "Y2NiRu", "space_group": "Amm2", "property": "Mössbauer parameters", "of": {"nucleus": "99Ru"}, "method": {"name": "r²SCAN", "program": "dft", "known_error": "In our tests its isomer shifts missed 11 measured ones by 0.06 mm/s on average, of a range of 1.9."}, "notes": ["The parameters are for atoms at rest. Velocities are for the γ ray of 89.4 keV. The coupling is eQVzz, for the excited level's tabulated quadrupole moment Q of +231 mb (Stone, IAEA, INDC(NDS)-0833, 2021).", "The isomer shift is against Ru metal, from the density at the nucleus by a straight line that is fitted to the measured shifts of 11 sites. Four of those are complex ions, which we calculated in salts of our own choice. We haven't compared this nucleus's calculated couplings with measured ones."], "values": {"sites": {"Ru": {"isomer_shift_mm_per_s": 0.17, "quadrupole_coupling_mm_per_s": -0.28, "Vzz_1e21_V_per_m2": -3.62, "asymmetry": 0.8, "Vzz_axis": "along c"}}}, "structure": {"cell": {"a": 3.988, "b": 4.042, "c": 10.398}, "sites": [["Y", "2a", 0, 0, 0], ["Y", "2b", 0.5, 0, 0.2881], ["Ni", "2a", 0, 0, 0.7107], ["Ru", "2b", 0.5, 0, 0.5818]], "relaxed_in": "r²SCAN", "starting_structure": "a calculated one from the Alexandria database"}, "ground_state": {"method": "r²SCAN", "program": "dft", "energy_above_hull_meV_per_atom": 31, "magnetic_order": "none"}, "notes_on_the_results": {"notes": ["By Löwdin's projections, Ru's d orbitals hold 7.66 electrons, and dxy + dx²−y² − (dxz + dyz)/2 − dz² is 0.00, with z along the axis of Vzz. These counts move charge from anions to cations, so they compare only between sites with like neighbours, and to about 0.03 electron. A positive imbalance makes Vzz more positive, but uneven p orbitals, which aren't counted, often outweigh it.", "The remaining notes are on the crystal's structure and ground state.", "The crystal lies 31 meV per atom above another structure of this formula, one from OQMD in space group P4/mmm."]}, "run_times": {"this_property": ["r²SCAN single point with electric field gradients, 2 runs (4 atoms): 31 s (4,480 k-points) and 80 s (12,160 k-points) on 16 vCPUs (Intel Xeon).", "r²SCAN single point (4 atoms, 2,600 k-points): 60 s on 4 vCPUs (Intel Xeon).", "Together these used 34 vCPU-minutes."]}}